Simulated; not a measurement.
{"formula": "YSi3N5", "space_group": "P2_12_12_1", "property": "point defect", "of": {"defect": "C on N's site", "site": ["N", "4a", 0.2275, 0.1452, 0.9839]}, "method": {"name": "r²SCAN supercell at one k-point, searched from several starting structures in PBEsol, corrected for its size, and set against HSE06's band edges", "program": "VASP 6.6.1, with our DFT code for the band edges and the permittivity, and pydefect 0.10.1 for the correction", "known_error": "Twenty-four acceptors' levels were 0.26 eV from measured ones on average, and mostly too deep; formation energies were 0.5 eV off for Schottky and Frenkel pairs, nearly all in halides, and a like calculation of neutral oxygen vacancies was 0.8 eV off."}, "notes": ["Charges from +1 to −1 were calculated, in a supercell of 72 atoms whose images lie 9.1 Å apart. There, at one mean-value k-point, away from Γ, VASP relaxed eleven defect structures with PBEsol, and then, with r²SCAN, the best at each charge that the defect held. A relaxation stops, often at its first step in the second functional, once it is predicted to gain under 4 meV more in the first or 8 meV in the second, and that gain is counted. One that runs out of steps may have up to 50 meV left. The size correction (after Kumagai and Oba) uses a static permittivity of 12.4 to 17.3 by axis. Of three sites it is on the one that is lowest at a charge of −1, by 0.44 and 0.48 eV in PBEsol. Its other charges were started only there, and on another site its levels may differ. Of the five sites that N has, only three were calculated.", "The remaining notes are on the crystal's structure and ground state.", "The gap in r²SCAN is typically 20 to 30% too narrow, by our tests."], "caution": "Some of these results are doubtful; see the notes after them.", "structure": {"cell": {"a": 4.715, "b": 7.74, "c": 11.158}, "sites": [["Y", "4a", 0.0034, 0.0536, 0.3201], ["Si", "4a", 0.0039, 0.7914, 0.5824], ["Si", "4a", 0.0318, 0.6626, 0.8354], ["Si", "4a", 0.0412, 0.9634, 0.0399], ["N", "4a", 0.0782, 0.8431, 0.9163], ["N", "4a", 0.1812, 0.8819, 0.1693], ["N", "4a", 0.183, 0.7045, 0.6994], ["N", "4a", 0.2048, 0.4782, 0.9002], ["N", "4a", 0.2275, 0.1452, 0.9839]], "relaxed_in": "r²SCAN", "starting_structure": "a guess, made by putting other elements into another crystal's structure, and relaxing or resizing it with learned potentials"}, "values": {"host_band_gap_eV": 5.14, "stable_charges": [1, 0, -1], "transition_levels": [{"charges": "+1/0", "above_valence_band_eV": 0.72, "below_conduction_band_eV": 4.43}, {"charges": "0/-1", "above_valence_band_eV": 1.75, "below_conduction_band_eV": 3.39}], "formation_energy_with_fermi_level_at_valence_band_top_eV": {"+1": 1.69, "0": 2.41, "-1": 4.16}, "formation_energy_with_fermi_level_in_mid_gap_eV": 1.59, "growth_for_these_energies": {"favours_the_defect": "most", "chemical_potentials_from_elements_at_0_K_eV": {"C": 0.0, "N": -1.57}, "in_equilibrium_with": ["the phases into which the crystal would decompose, in its place", "elemental C", "solid Y₃Si₆N₁₁ from the Materials Project", "solid Y₂Si₄CN₆ from the Materials Project"]}, "unpaired_electrons": {"+1": 0, "0": 1, "-1": 0}, "capture_of_a_carrier": {"charge_before": 0, "captures": "electron", "zero_phonon_line_eV": 3.39, "relaxation_energy_eV": 1.11, "mean_phonon_energy_meV": 73, "huang_rhys_factor": 15.1, "classical_barrier_to_nonradiative_capture_eV": 1.18, "emission_peak_if_radiative_eV": 2.29, "emission_width_at_300_K_eV": 0.71}}, "ground_state": {"method": "r²SCAN", "program": "our DFT code", "energy_above_hull_meV_per_atom": 31, "magnetic_order": "none"}, "notes_on_the_results": {"notes": ["Aligned by the mean electrostatic potential, HSE06's valence-band top lies 0.61 eV below r²SCAN's, and its conduction-band bottom 0.21 eV above r²SCAN's, whose gap is 4.33 eV with the supercell's settings. Unless it is said below, a deep level stays put while those edges move, so its depth changes by that edge's shift.", "At a charge of −1, it has 3 Si at 1.77 to 1.80 Å and 1 Y at 2.51 Å, where N had 3 Si at 1.74 to 1.77 Å and 1 Y at 2.71 Å. At a charge of 0, with one unpaired electron and 54% of the atoms' spin on one C, it has 3 Si at 1.80 Å, where N had 3 Si at 1.74 to 1.77 Å. At a charge of +1, it has 1 N at 1.78 Å and 3 Si at 1.82 to 1.96 Å, where N had 3 Si at 1.74 to 1.77 Å, and lies 0.4 Å off the site.", "These energies put the crystal 31 meV per atom above its competing phases of other formulas, so it is taken as level with them, which narrows the chemical potentials' range or fixes them.", "At a charge of 0 the defect can capture an electron from the conduction-band bottom, which frees 3.39 eV. The atoms then move, by 2.5 amu^½ Å in mass-weighted distance, and give 1.11 eV to phonons, so the emission peaks at 2.29 eV. Of that relaxation, 0.29 eV is the correction for the cell's size, mostly for the ions' polarisation beyond it. The motion and its forces are only those within the cell. By the forces that set off that motion, the phonons' mean energy is 73 meV, and so the Huang–Rhys factor is 15. That makes the band 0.67 eV wide at half its height in the cold, and 0.71 eV at 300 K. The two states' parabolas cross 1.2 eV up, which is the classical barrier to capture without light. Any error in HSE06's gap passes into these energies. Stiff modes rule the phonons' mean energy, so the Huang–Rhys factor is a lower bound. The electron is taken from its band's edge, though by this method it first traps itself in this crystal, by 0.51 eV, which would lower the zero-phonon line by as much. In our tests in GaN, this method's emission peaks were 0.15 to 0.9 eV too low.", "N₂ is taken as no richer than at 1000 K and 1 bar, and all else is at 0 K. With the Fermi level less than 0.98 eV below the conduction-band bottom its energy is below zero, so it would form until it had pushed the Fermi level back.", "By this method, the last hole at a charge of +1 is bound hardly more deeply, if at all, than one that traps itself in the perfect crystal, which gains 0.58 eV with its self-interaction avoided. So it may belong or pass to the host, and that charge may not be stable. Only the nearest neighbours are listed, so longer bonds may be left out. HSE06 often makes so wide a gap too narrow, by a few tenths of an eV or, in the widest, by over 2 eV, so levels may lie further from one edge or both than is given, and one just inside the true gap may be missed. The edges' error also passes into the formation energies of charged states, and of those with a shallow or localised carrier."]}, "run_times": {"this_property": ["Our DFT code, r²SCAN single point (36 atoms, 30 k-points): 22 s on 4 vCPUs (AMD EPYC).", "Our DFT code, HSE06 single point with band energies (36 atoms, 18 k-points, bands at 6 k-points): 3.4 min on 16 vCPUs (AMD EPYC).", "Our DFT code, r²SCAN single point with band energies (36 atoms, 72 k-points, bands at 4 k-points): 16 s on 16 vCPUs (AMD EPYC).", "Our DFT code, r²SCAN DFPT Γ-point phonons, permittivity and Born charges with their ground state (36 atoms, 30 k-points, further k-points of its own for the field's response): 2.4 min on 16 vCPUs (AMD EPYC).", "pydefect, finite-size charge corrections, 12 runs: 2 to 3 s each on 4 vCPUs, summing to 25 s.", "Its runs, timed or not, include those on the perfect crystal, and any on an element, but not those behind its hull of competing phases."]}}